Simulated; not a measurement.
{"formula": "BaMo0.35W0.65O4", "space_group": "I4_1/a", "property": "random alloy", "of": {"alloy": "BaMo1-xWxO4", "x": 0.65}, "method": {"name": "r²SCAN on a special quasirandom cell of 120 atoms, at 0 K and without the entropy of mixing; the gap is HSE06's without spin–orbit coupling, self-consistent on one k-point, plus what a dense mesh adds in the end members, and with degenerate band edges averaged", "program": "The DFT code, and icet 4.0 for the arrangement"}, "notes": ["In our tests two codes' mixing energies differed by up to 1.3 meV per atom, which here would be 0.03 eV in the interaction parameter.", "The distances are means over each shared site's 4 nearest atoms.", "The formation energy is relative to bcc Ba, bcc Mo, bcc W and O₂ molecules."], "caution": "Some of these results are doubtful; see the notes after them.", "values": {"band_gap_eV": 5.72, "band_gap_with_spin_orbit_eV": 5.7, "gap_type": null, "bowing_at_this_x_eV": null, "end_members_gaps_in_this_structure_eV": {"BaMoO4": 5.59, "BaWO4": 6.34}, "mixing_energy_meV_per_atom": 0.1, "interaction_parameter_eV_per_shared_site": 0.002, "formation_energy_eV_per_atom": -2.835, "density_g_per_cm3": 5.83, "volume_Å3_per_atom": 16.81, "volume_above_vegards_law_percent": 0.0, "mean_nearest_neighbour_distances_Å": {"Mo–O": 1.77, "W–O": 1.78}}, "structure": {"origin_choice": 2, "cell": {"a": 5.635, "c": 12.707}, "sites": [["Ba", "4a", 0, 0.25, 0.125], [{"Mo": 0.35, "W": 0.65}, "4b", 0, 0.25, 0.625], ["O", "16f", 0.1236, 0.019, 0.7032]], "relaxed_in": "r²SCAN", "starting_structure": "one between the relaxed BaMoO4 and BaWO4, both begun in the structure of BaMoO4, which is a measured one from the Crystallography Open Database"}, "ground_state": {"method": "r²SCAN", "program": "dft", "energy_above_hull_meV_per_atom": 0}, "notes_on_the_results": {"notes": ["The conduction bottom has only 39% of its weight at Γ, unlike an end member's, so the gap counts as neither direct nor indirect. It may be narrower in a larger cell.", "The gap with spin–orbit coupling is HSE06's, less the 0.02 eV that the coupling takes from r²SCAN's gap in this cell.", "The bowing has no value, since a band edge is unlike the end members'. Taken as they stand, the gaps would give 1.68 eV.", "The structure is the supercell's average, in BaMoO4's symmetry, and the atoms lie up to 0.02 Å from its sites. A learned potential took the relaxation's first steps, and DFT finished it."], "on_the_method": {"known_error": "In our tests on 35 oxides of early transition metals to which it gave over 4 eV, HSE06's gap was always wider than the measured one, mostly an edge of absorption, by 1.0 eV on average."}}, "run_times": {"this_property": ["r²SCAN single point, 2 runs (12 atoms): 10 s (4×4×4 k-mesh, spin-polarised) and 10 s (200 k-points) on 4 vCPUs (Intel Xeon).", "r²SCAN relaxation (12 atoms, 4×4×4 k-mesh, 5 steps): 11 s on 4 vCPUs (Intel Xeon).", "r²SCAN single point with band energies, 2 runs (12 atoms, 4×4×4 k-mesh): 8 s (bands at 3 k-points) and 12 s (bands at 44 k-points) on 4 vCPUs (Intel Xeon).", "The learned potential PET-MAD, first guess at the structure, which DFT may not use (12 atoms): 10 s on 4 vCPUs (AMD EPYC).", "r²SCAN single point, 4 runs (12 atoms): from 6 s (4×4×4 k-mesh, spin-polarised) to 10 s (80 k-points) on 4 vCPUs (AMD EPYC), summing to 29 s.", "r²SCAN relaxation (12 atoms, 4×4×4 k-mesh, 5 steps): 8 s on 4 vCPUs (AMD EPYC).", "r²SCAN relaxation (120 atoms, 2×2×2 k-mesh, 4 steps): 52 s on 16 vCPUs (AMD EPYC).", "r²SCAN single point with band energies, 4 runs (12 atoms): from 3 s (10 k-points, bands at 4 k-points) to 8 s (4×4×4 k-mesh, bands at 44 k-points) on 4 vCPUs (AMD EPYC), summing to 19 s.", "r²SCAN single point with band energies (120 atoms, 1 k-point, bands at 10 k-points): 2.0 min on 16 vCPUs (Intel Xeon).", "The learned potential PET-MAD, relaxations of the shaken end members, with the choice of their supercell (120 atoms): 59 s on 4 vCPUs (AMD EPYC).", "HSE06 single point with band energies, 4 runs (12 atoms, bands at 4 k-points): from 7 s (32 k-points) to 19 s (10 k-points) on 16 vCPUs, summing to 45 s.", "icet and the learned potential PET-MAD, search for a special quasirandom structure, and its relaxation to start DFT from (120 atoms): 35 s on 4 vCPUs (AMD EPYC).", "r²SCAN+SOC single point with band energies, 2 runs (12 atoms, 10 k-points, bands at 4 k-points): 8 s each on 4 vCPUs (AMD EPYC).", "r²SCAN+SOC single point with band energies (120 atoms, 1 k-point, bands at 1 k-point): 41 s on 16 vCPUs (AMD EPYC).", "HSE06 single point with unfolded bands (120 atoms, 1 k-point, bands at 4 k-points): 95 min on 16 vCPUs (Intel Xeon).", "Together these used 27 vCPU-hours.", "Its runs, timed or not, include those on its pure end members."]}}